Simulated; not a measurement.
{"formula": "Cu2ZrSeS2", "space_group": "C2/m", "property": "electric field gradients and quadrupole couplings", "method": {"name": "r²SCAN", "program": "dft", "known_error": "In our tests on 74 crystals, 83 quadrupole couplings of various elements lay typically 10% from the measured ones, and within 25% four times in five, though small ones can be far off."}, "notes": ["The gradients are for atoms at rest. Vzz is the tensor's principal value of largest size. A coupling is the size of eQVzz/h, for the isotope's tabulated quadrupole moment Q (Stone, IAEA, INDC(NDS)-0833, 2021). A site's number counts its element's sites in the structure's order.", "The remaining notes are on the crystal's structure and ground state.", "r²SCAN puts Cu's and Ag's filled d levels too high, so such a compound's gap is typically 0.6 to 1.1 eV too narrow, and can close."], "values": {"sites": {"Cu1": {"Vzz_1e21_V_per_m2": 3.23, "asymmetry": 0.35, "Vzz_axis": "at 25° to its shortest bond (to S)", "isotope": "63Cu", "quadrupole_coupling_size_MHz": 17.2, "highest_NQR_line_MHz": 8.76}, "Cu2": {"Vzz_1e21_V_per_m2": -4.81, "asymmetry": 0.37, "Vzz_axis": "towards a neighbouring Se", "isotope": "63Cu", "quadrupole_coupling_size_MHz": 25.6, "highest_NQR_line_MHz": 13.1}, "Zr": {"Vzz_1e21_V_per_m2": -4.18, "asymmetry": 0.71, "isotope": "91Zr", "quadrupole_coupling_size_MHz": 17.8, "highest_NQR_line_MHz": 4.94}, "Se": {"Vzz_1e21_V_per_m2": -12.2, "asymmetry": 0.7}, "S1": {"Vzz_1e21_V_per_m2": 4.95, "asymmetry": 0.61, "isotope": "33S", "quadrupole_coupling_size_MHz": 8.3, "highest_NQR_line_MHz": 4.4}, "S2": {"Vzz_1e21_V_per_m2": -5.04, "asymmetry": 0.45, "isotope": "33S", "quadrupole_coupling_size_MHz": 8.46, "highest_NQR_line_MHz": 4.37}}}, "structure": {"cell": {"a": 18.553, "b": 3.791, "c": 6.609, "beta": 94.97}, "sites": [["Cu", "4i", 0.0413, 0, 0.168], ["Cu", "4i", 0.2921, 0, 0.5464], ["Zr", "4i", 0.3501, 0, 0.9563], ["Se", "4i", 0.4194, 0, 0.6313], ["S", "4i", 0.0862, 0, 0.8512], ["S", "4i", 0.2432, 0, 0.2207]], "relaxed_in": "r²SCAN", "starting_structure": "a calculated one from the Open Quantum Materials Database"}, "ground_state": {"method": "r²SCAN", "program": "dft", "energy_above_hull_meV_per_atom": 6, "magnetic_order": "none"}, "notes_on_the_results": {"notes": ["By Löwdin's projections, Cu1's d orbitals hold 9.73 electrons, and dxy + dx²−y² − (dxz + dyz)/2 − dz² is +0.06, with z along the axis of Vzz; Cu2's d orbitals hold 9.78 electrons, and dxy + dx²−y² − (dxz + dyz)/2 − dz² is +0.01, with z along the axis of Vzz. These counts move charge from anions to cations, so they compare only between sites with like neighbours, and to about 0.03 electron. A positive imbalance makes Vzz more positive, but uneven p orbitals, which aren't counted, often outweigh it."]}, "run_times": {"this_property": ["r²SCAN single point with electric field gradients (12 atoms, 160 k-points): 28 s on 4 vCPUs (AMD EPYC).", "r²SCAN single point (12 atoms, 160 k-points): 36 s on 4 vCPUs (AMD EPYC).", "Together these used 4.3 vCPU-minutes."]}}